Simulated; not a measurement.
{"formula": "AgPd2S3", "space_group": "P-3m1", "property": "lattice thermal conductivity", "of": {"temperature_K": 300}, "method": {"name": "the phonons' Boltzmann equation with three-phonon, four-phonon and isotope scattering, and wave-like tunnelling between branches, on forces from r²SCAN", "program": "The DFT code, phono3py 4.13 and FourPhonon 1.3, with our own scripts for the force constants", "known_error": "In our test of r²SCAN near 300 K on 44 crystals that are bonded in three dimensions, it lay typically 13% above single crystals' measured values and 50% above polycrystals', and one in ten was off by a factor of 2."}, "notes": ["The crystal is taken as perfectly ordered, and any mixing of its elements on one kind of site, as in a solid solution, would usually lower the conductivity, and greatly if their masses differ widely.", "The conductivity is a mean over directions, for the perfect lattice as it is at 0 K, whether or not that survives to this temperature.", "The force constants were fitted to the forces in 90 randomly displaced supercells, without the long-range forces of Born charges, for which the crystal's gap in r²SCAN is too narrow.", "The strongest bonds set the cubic forces' share, which says little of a loosely held atom.", "The carriers' medians are weighted by the heat that each mode carries, and that of the free path needn't be the product of the other two. These medians follow whichever modes still carry the heat, so more scattering can raise them.", "The carriers' speed along a direction is only its part that way, and the figures that name no direction are of the mean.", "Branches are counted from the lowest at each wavevector.", "The phonons' mesh has 891 wavevectors, and a listed mode's share of the heat is that of all its equivalent wavevectors together. The modes nearest Γ also stand for the longer waves that the mesh misses, so their shares, and those of the lowest frequencies, depend on the mesh. The four-phonon rates are sampled at random, so the lifetime and share of a mode that is scattered mostly that way can be far off.", "Tunnelling between branches is in the conductivity, and is left out of the shares of the heat and of the medians.", "An element's sites are numbered in the order in which the structure lists them.", "Wavevectors q are in the reciprocal axes of the conventional cell.", "The remaining notes are on the crystal's structure and ground state.", "r²SCAN puts Cu's and Ag's filled d levels too high, so such a compound's gap is typically 0.6 to 1.1 eV too narrow, and can close."], "values": {"conductivity_W_per_m_K": 1.7, "conductivity_by_axis_W_per_m_K": {"a": 2.2, "b": 2.2, "c": 0.78}, "isotopically_pure_conductivity_W_per_m_K": 1.7, "conductivity_in_100_nm_grains_W_per_m_K": 1.4, "conductivity_by_axis_within_one_100_nm_grain_W_per_m_K": {"a": 1.8, "b": 1.8, "c": 0.63}, "frequency_below_which_heat_is_carried_in_100_nm_grains_cm-1": {"50%": 66, "90%": 268}, "percent_of_heat_by_the_lowest_three_branches_in_100_nm_grains": 47, "lattice_thermal_diffusivity_mm2_per_s": 0.83, "isochoric_heat_capacity_MJ_per_m3_K": 2.05, "heat_carriers": {"median_free_path_nm": 7.9, "median_speed_km_per_s": 1.7, "median_lifetime_ps": 4.9, "percent_of_heat_capacity_that_carries_half_the_heat": 1.9}, "heat_carriers_along_the_best_direction": {"median_speed_km_per_s": 1.3, "median_lifetime_ps": 4.4, "percent_of_heat_capacity_that_carries_half_the_heat": 1.5}, "heat_carriers_along_the_worst_direction": {"median_speed_km_per_s": 1.0, "median_lifetime_ps": 8.6, "percent_of_heat_capacity_that_carries_half_the_heat": 0.38}, "frequency_below_which_heat_is_carried_cm-1": {"50%": 42, "90%": 235}, "percent_of_heat_by_frequency_cm-1": {"0 to 50": 55, "50 to 100": 17, "100 to 150": 10, "150 to 200": 6, "200 to 250": 2, "250 to 300": 6, "over 300": 3}, "percent_of_heat_by_branch": {"1": 18, "2": 24, "3": 15, "4": 2, "5": 2, "6": 2, "7 to 36": 37}, "modes_that_carry_the_most_heat": [{"branch": 2, "at": "q = (1/9, 0, 0)", "equivalent_wavevectors": 6, "frequency_cm-1": 14, "speed_km_per_s": 2.4, "lifetime_ps": 84, "percent_of_heat": 6.9}, {"branch": 3, "at": "q = (1/9, 0, 0)", "equivalent_wavevectors": 6, "frequency_cm-1": 26, "speed_km_per_s": 4.0, "lifetime_ps": 26, "percent_of_heat": 6.3}, {"branch": 1, "at": "q = (1/9, 0, 1/11)", "equivalent_wavevectors": 6, "frequency_cm-1": 14, "speed_km_per_s": 1.9, "lifetime_ps": 58, "percent_of_heat": 2.7}, {"branch": 2, "at": "q = (2/9, 0, 1/11)", "equivalent_wavevectors": 6, "frequency_cm-1": 26, "speed_km_per_s": 2.0, "lifetime_ps": 55, "percent_of_heat": 2.2}, {"branch": 2, "at": "q = (1/9, 0, 1/11)", "equivalent_wavevectors": 6, "frequency_cm-1": 15, "speed_km_per_s": 1.9, "lifetime_ps": 45, "percent_of_heat": 2.1}, {"branch": 3, "at": "q = (0, 1/9, 1/11)", "equivalent_wavevectors": 6, "frequency_cm-1": 30, "speed_km_per_s": 3.4, "lifetime_ps": 12, "percent_of_heat": 1.9}, {"branch": 1, "at": "q = (0, 1/9, 1/11)", "equivalent_wavevectors": 6, "frequency_cm-1": 16, "speed_km_per_s": 1.9, "lifetime_ps": 38, "percent_of_heat": 1.8}, {"branch": 2, "at": "q = (1/9, 1/9, 1/11)", "equivalent_wavevectors": 12, "frequency_cm-1": 26, "speed_km_per_s": 2.3, "lifetime_ps": 14, "percent_of_heat": 1.7}], "heat_capacity_weighted_anharmonic_linewidth_percent_of_frequency": 2.2, "cubic_forces_at_classical_thermal_displacements_percent_of_harmonic": 18, "four_phonon_percent_of_heat_carrying_phonons_scattering": 17, "tunnelling_percent_of_conductivity": 11}, "structure": {"cell": {"a": 7.032, "c": 5.161}, "sites": [["Ag", "2d", "1/3", "2/3", 0.3837], ["Pd", "1a", 0, 0, 0], ["Pd", "3e", 0.5, 0, 0], ["S", "6i", 0.173, 0.827, 0.7654]], "relaxed_in": "r²SCAN", "starting_structure": "a calculated one from the Alexandria database"}, "ground_state": {"method": "r²SCAN", "program": "dft", "energy_above_hull_meV_per_atom": 29, "magnetic_order": "none"}, "notes_on_the_results": {"notes": ["The conductivity would be 20% higher without four-phonon scattering, and unchanged in the relaxation-time approximation.", "Our own correction for the longest sound waves, which phono3py's mesh samples poorly, gives 9% of the conductivity.", "The grains' walls are taken to scatter every phonon. The conductivity in grains includes 0.19 W/(m K) of tunnelling, which was calculated again with the walls' scattering added to the modes' widths. The values by axis within one grain include tunnelling.", "Tunnelling isn't calculated again for the mean values without four-phonon scattering and with one isotope of each element, but is held at 0.20 W/(m K).", "By the fitted force constants, the lowest optical mode at Γ is 63 cm⁻¹, moving the atoms mostly perpendicular to c, with 65% of its kinetic energy on Ag, 23% on Pd (17% on Pd2) and 12% on S; and the lowest mode of the waves that double the cell, at A, is 28 cm⁻¹, moving the atoms mostly perpendicular to c, with 57% of its kinetic energy on Pd (43% on Pd2 and 13% on Pd1), 27% on S and 17% on Ag. Under 40 cm⁻¹ the fit can be off by tens of cm⁻¹, and can hide a weak instability. A mode can be low because its atoms are heavy, so these shares needn't show which atom is held most loosely.", "A separate calculation of its harmonic spectrum, by frozen waves, found no imaginary mode at its own wavevectors."]}, "run_times": {"this_property": ["Drawing of randomly displaced supercells: 2 s on 4 vCPUs (AMD EPYC).", "r²SCAN single point, 94 runs: from 12 s (48 atoms, 18 k-points) to 64 s (60 atoms, 36 k-points) on 16 vCPUs, summing to 39 min.", "phono3py and FourPhonon, phonon Boltzmann transport with three-phonon scattering and randomly sampled four-phonon processes, after a fit of force constants to given forces (12 atoms, 891 three-phonon q-points): 3.7 min on 16 vCPUs (AMD EPYC).", "Together these used 11 vCPU-hours."]}}